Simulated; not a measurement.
{"series": "The ions of TiCp₂₋ₙ(OMe)ₙ, in the gas", "what_changes": "the number of Cp ligands that OMe replaces, n", "about": "These values are gathered from the members' own records, and the series may have further members that aren't given here. A pair of members is compared in the methods that have both. The methods disagree on it if two put it in opposite orders, each by more than any stated margin, and it's otherwise too close to tell if one is within that margin. Signs are counted likewise. A percentage is null where the mean size is within the margin. Agreement between methods doesn't show that they're right.", "quantities": [{"quantity": "the vertical ionisation energy, in eV", "methods_and_checks": ["Single points in PySCF, in a triple-zeta basis with diffuse functions (quadruple zeta for CCSD(T)), on ωB97X-D3(BJ) structures, with a shared spin–orbit shift and, unless the value is vertical, zero-point energy. A member may never have been made. The check that follows covers only the members that are marked as within it. On 24 measured vertical ionisation energies of transition metals' compounds (d⁰ and d¹⁰ halides and oxides, metallocenes and two carbonyls), ωB97M-V is off by a mean of 0.22 eV (2.3%), which passes the limit of 5% that was set beforehand, as do its trends."], "members": [{"member": "TiCp2", "ωB97M-V": 5.93, "PBE0-D3(BJ)": 5.88, "r²SCAN-D4": 5.9, "B2GP-PLYP-D3(BJ)": 5.78}, {"member": "TiCp(OMe)", "ωB97M-V": 6.06, "PBE0-D3(BJ)": 6.05, "r²SCAN-D4": 6.07, "B2GP-PLYP-D3(BJ)": 6.0, "CCSD(T)": 6.09}, {"member": "Ti(OMe)2", "ωB97M-V": 6.52, "PBE0-D3(BJ)": 6.55, "r²SCAN-D4": 6.54, "B2GP-PLYP-D3(BJ)": 6.5, "CCSD(T)": 6.58}], "agreement": {"margin": 0.05, "all methods": {"on_each_member's_sign": {"agree": 3, "disagree": 0}, "on_each_pair's_order": {"agree": 3, "disagree": 0}}, "PBE0-D3(BJ) against ωB97M-V": {"on_each_member's_sign": {"agree": 3, "disagree": 0}, "on_each_pair's_order": {"agree": 3, "disagree": 0}, "mean_difference": -0.01, "mean_absolute_difference_as_percent_of_the_mean_size": 0.5, "mean_absolute_difference_in_changes_between_members_as_percent_of_their_mean_size": 13.6}, "r²SCAN-D4 against ωB97M-V": {"on_each_member's_sign": {"agree": 3, "disagree": 0}, "on_each_pair's_order": {"agree": 3, "disagree": 0}, "mean_difference": 0.0, "mean_absolute_difference_as_percent_of_the_mean_size": 0.3, "mean_absolute_difference_in_changes_between_members_as_percent_of_their_mean_size": 8.5}, "B2GP-PLYP-D3(BJ) against ωB97M-V": {"on_each_member's_sign": {"agree": 3, "disagree": 0}, "on_each_pair's_order": {"agree": 3, "disagree": 0}, "mean_difference": -0.0767, "mean_absolute_difference_as_percent_of_the_mean_size": 1.2, "mean_absolute_difference_in_changes_between_members_as_percent_of_their_mean_size": 22.0}, "CCSD(T) against ωB97M-V": {"on_each_member's_sign": {"agree": 2, "disagree": 0}, "on_each_pair's_order": {"agree": 1, "disagree": 0}, "mean_difference": 0.045, "mean_absolute_difference_as_percent_of_the_mean_size": 0.7, "mean_absolute_difference_in_changes_between_members_as_percent_of_their_mean_size": 6.5}}}, {"quantity": "the adiabatic ionisation energy, in eV", "methods_and_checks": ["Single points in PySCF, in a triple-zeta basis with diffuse functions (quadruple zeta for CCSD(T)), on ωB97X-D3(BJ) structures, with a shared spin–orbit shift and, unless the value is vertical, zero-point energy. A member may never have been made. Each ion has the lowest form that any start reached. Other isomers weren't searched for, and may lie lower. The check that follows covers only the members that are marked as within it. On 23 measured adiabatic ionisation energies of transition metals' compounds (small oxides, carbonyls, Cp compounds and three monofluorides), ωB97M-V is off by a mean of 0.22 eV (2.9%), which passes the limit of 5% that was set beforehand, as do its trends."], "members": [{"member": "TiCp2", "ωB97M-V": 5.84, "PBE0-D3(BJ)": 5.75, "r²SCAN-D4": 5.73, "B2GP-PLYP-D3(BJ)": 5.68}, {"member": "TiCp(OMe)", "ωB97M-V": 5.95, "PBE0-D3(BJ)": 5.94, "r²SCAN-D4": 5.97, "B2GP-PLYP-D3(BJ)": 5.9, "CCSD(T)": 5.96}, {"member": "Ti(OMe)2", "ωB97M-V": 6.35, "PBE0-D3(BJ)": 6.38, "r²SCAN-D4": 6.33, "B2GP-PLYP-D3(BJ)": 6.34, "CCSD(T)": 6.37}], "agreement": {"margin": 0.05, "all methods": {"on_each_member's_sign": {"agree": 3, "disagree": 0}, "on_each_pair's_order": {"agree": 3, "disagree": 0}}, "PBE0-D3(BJ) against ωB97M-V": {"on_each_member's_sign": {"agree": 3, "disagree": 0}, "on_each_pair's_order": {"agree": 3, "disagree": 0}, "mean_difference": -0.0233, "mean_absolute_difference_as_percent_of_the_mean_size": 0.7, "mean_absolute_difference_in_changes_between_members_as_percent_of_their_mean_size": 23.5}, "r²SCAN-D4 against ωB97M-V": {"on_each_member's_sign": {"agree": 3, "disagree": 0}, "on_each_pair's_order": {"agree": 3, "disagree": 0}, "mean_difference": -0.0367, "mean_absolute_difference_as_percent_of_the_mean_size": 0.8, "mean_absolute_difference_in_changes_between_members_as_percent_of_their_mean_size": 25.5}, "B2GP-PLYP-D3(BJ) against ωB97M-V": {"on_each_member's_sign": {"agree": 3, "disagree": 0}, "on_each_pair's_order": {"agree": 3, "disagree": 0}, "mean_difference": -0.0733, "mean_absolute_difference_as_percent_of_the_mean_size": 1.2, "mean_absolute_difference_in_changes_between_members_as_percent_of_their_mean_size": 29.4}, "CCSD(T) against ωB97M-V": {"on_each_member's_sign": {"agree": 2, "disagree": 0}, "on_each_pair's_order": {"agree": 1, "disagree": 0}, "mean_difference": 0.015, "mean_absolute_difference_as_percent_of_the_mean_size": 0.2, "mean_absolute_difference_in_changes_between_members_as_percent_of_their_mean_size": 2.5}}}, {"quantity": "the peak of the total cross section for ionisation by electrons, in Å²", "methods_and_checks": ["The binary-encounter-Bethe (BEB) model, on PySCF's Hartree–Fock orbitals with its threshold moved to DFT's ionisation energy, or on G₀W₀'s levels from ωB97X-D3(BJ). Both have core potentials beyond Ne. On 1 measured peak cross section of a transition metal's compound, BEB on Hartree–Fock's levels is off by 0.30 Å² (2.0%), but that is too few to judge."], "members": [{"member": "TiCp2", "BEB on Hartree–Fock's levels": 25.7, "BEB on G₀W₀'s levels": 29.2}, {"member": "TiCp(OMe)", "BEB on Hartree–Fock's levels": 19.0, "BEB on G₀W₀'s levels": 21.7}, {"member": "Ti(OMe)2", "BEB on Hartree–Fock's levels": 12.5, "BEB on G₀W₀'s levels": 14.5}], "agreement": {"BEB on G₀W₀'s levels against BEB on Hartree–Fock's levels": {"on_each_member's_sign": {"agree": 3, "disagree": 0}, "on_each_pair's_order": {"agree": 3, "disagree": 0}, "mean_difference": 2.73, "mean_absolute_difference_as_percent_of_the_mean_size": 14.3, "mean_absolute_difference_in_changes_between_members_as_percent_of_their_mean_size": 11.4}}}, {"quantity": "the mean static electronic polarisability, in Å³", "methods_and_checks": ["ωB97M-V without its VV10 term, in PySCF, with all electrons in x2c-TZVPPall and diffuse functions. The polarisability is the electronic part alone, from the dipole in small static fields. The check that follows covers only the members that are marked as within it. On 16 measured polarisabilities (of hydrides, halides, three metallocenes and OsO4), ωB97M-V is off by a mean of 0.31 Å³ (3.6%), which passes the limit of 6% that was set beforehand, as do its trends."], "members": [{"member": "TiCp2", "ωB97M-V": 19.5}, {"member": "TiCp(OMe)", "ωB97M-V": 16.1}, {"member": "Ti(OMe)2", "ωB97M-V": 13.1}]}]}